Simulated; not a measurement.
{"formula": "SrMg2In2", "space_group": "P4/nmm", "property": "electric field gradients and quadrupole couplings", "method": {"name": "r²SCAN", "program": "dft", "known_error": "In our tests on 74 crystals, 83 quadrupole couplings of various elements lay typically 10% from the measured ones, and within 25% four times in five, though small ones can be far off."}, "notes": ["The gradients are for atoms at rest. Vzz is the tensor's principal value of largest size. A coupling is the size of eQVzz/h, for the isotope's tabulated quadrupole moment Q (Stone, IAEA, INDC(NDS)-0833, 2021). A site's number counts its element's sites in the structure's order.", "Spin–orbit coupling is left out, which can move the gradients at and beside In. In our tests it moved some heavy elements' by next to nothing, and Bi's in Bi₂Se₃ by over half."], "caution": "Some of these results are doubtful; see the notes after them.", "structure": {"origin_choice": 2, "cell": {"a": 4.7, "c": 12.707}, "sites": [["Sr", "2c", 0.25, 0.25, 0.2497], ["Mg", "2a", 0.75, 0.25, 0], ["Mg", "2c", 0.25, 0.25, 0.6384], ["In", "2b", 0.75, 0.25, 0.5], ["In", "2c", 0.25, 0.25, 0.8602]], "relaxed_in": "r²SCAN", "starting_structure": "a calculated one from the Alexandria database"}, "values": {"sites": {"Sr": {"Vzz_1e21_V_per_m2": 2.33, "asymmetry": 0.0, "isotope": "87Sr", "quadrupole_coupling_size_MHz": 17.2, "highest_NQR_line_MHz": 2.86}, "Mg1": {"Vzz_1e21_V_per_m2": -0.17, "asymmetry": 0.0, "isotope": "25Mg", "quadrupole_coupling_size_MHz": 0.839, "highest_NQR_line_MHz": 0.252}, "Mg2": {"Vzz_1e21_V_per_m2": -0.72, "asymmetry": 0.0, "isotope": "25Mg", "quadrupole_coupling_size_MHz": 3.45, "highest_NQR_line_MHz": 1.03}, "In1": {"Vzz_1e21_V_per_m2": -9.71, "asymmetry": 0.0, "Vzz_axis": "along c", "isotope": "115In", "quadrupole_coupling_size_MHz": 181, "highest_NQR_line_MHz": 30.2}, "In2": {"Vzz_1e21_V_per_m2": -5.12, "asymmetry": 0.0, "Vzz_axis": "along c (towards a neighbouring Mg)", "isotope": "115In", "quadrupole_coupling_size_MHz": 95.5, "highest_NQR_line_MHz": 15.9}}}, "ground_state": {"method": "r²SCAN", "program": "dft", "energy_above_hull_meV_per_atom": 46, "magnetic_order": "none"}, "notes_on_the_results": {"notes": ["By Löwdin's projections, In1's p orbital along the axis of Vzz holds 1.09 electrons, and the two across it 0.77 each on average; In2's p orbital along the axis of Vzz holds 1.17 electrons, and the two across it 1.05 each on average. These counts move charge from anions to cations, so they compare only between sites with like neighbours, and to about 0.03 electron. In our tests such counts followed large changes of a gradient, but not always those of about 10%.", "At Sr, Mg1 and Mg2, a coarser mesh of k-points may change the gradient by up to a quarter, or by 0.04 × 10²¹ V/m² where it is small.", "The remaining notes are on the crystal's structure and ground state.", "The crystal lies 46 meV per atom above another structure of this formula, one from the Materials Project in space group I4/mmm."]}, "run_times": {"this_property": ["r²SCAN single point with electric field gradients, 2 runs (10 atoms): 6 s (726 k-points) and 13 s (1,568 k-points) on 16 vCPUs (AMD EPYC).", "r²SCAN single point (10 atoms, 324 k-points): 26 s on 4 vCPUs (Intel Xeon).", "Together these used 6.8 vCPU-minutes."]}}